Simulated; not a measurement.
{"formula": "SrPd4Zn2Al", "space_group": "R-3m", "property": "optical response and colour of a metal", "method": {"name": "r²SCAN", "program": "dft", "known_error": "In our tests on 21 metals, its reflectance near 633 nm missed the measured one by 4 percentage points in the median, but by 19 to 28 in copper, TiN and AuAl₂, and in an earlier test by 38 in VN."}, "notes": ["The spectrum is that of independent particles, without local fields or spin–orbit coupling. The free electrons' damping isn't calculated, but taken as 0.1 eV. The transitions between bands are smeared by 0.1 eV, and their lifetimes, which would smooth peaks and dips, are left out.", "A reflectance is a flat surface's at normal incidence, and the colour is that of its mirror reflection in daylight. They and ε are means over polarisations. The film is free-standing and has that mean ε, and the sunlight is AM1.5G. The sphere is far smaller than the wavelength, and a value for a range is a mean over photon energy.", "The lowest plasmon is taken as the first energy at which ε₁ rises through zero with an ε₂ under 2, or under 5 if that zero is sharp. The strongest peak of energy loss can lie far higher. Over 8 eV ε₁ often grazes zero, so the plasmon can be many eV wide, and another zero could have counted. Its energy hasn't been tested against measurement."], "values": {"unscreened_plasma_energy_of_free_electrons_eV": 5.49, "least_unscreened_plasma_energy_over_polarisations_eV": 3.98, "polarisation_of_plasmon_and_onset": "across c", "lowest_plasmon_eV": 10.76, "interband_onset_eV": null, "reflectance_percent": {"450 nm": 48, "550 nm": 58, "633 nm": 66, "650 nm": 67}, "permittivity_at_633_nm": {"ε1": -7.4, "ε2": 11}, "interband_ε2": {"0.5 eV": 59, "0.75 eV": 39, "1 eV": 37, "1.25 eV": 16, "1.5 eV": 12, "2 eV": 10, "3 eV": 6.9, "5 eV": 4.4}, "plasmonic_quality_−ε1/ε2_at_633_nm": 0.69, "colour_CIELAB": {"L*": 81, "a*": 2, "b*": 10, "C*": 10}, "sunlight_absorbed_by_an_opaque_piece_percent": 32, "daylight_through_a_10_nm_film_percent": 40, "width_of_hyperbolic_range_eV": 0.0, "absorption_of_a_small_sphere_in_water_um2_per_um3": {"400 to 700 nm": 31, "700 to 1350 nm": 4.3}, "mean_interband_ε2_from_800_to_2500_nm": 31}, "structure": {"cell": {"a": 4.305, "c": 26.554}, "sites": [["Sr", "3a", 0, 0, 0], ["Pd", "6c", 0, 0, 0.1343], ["Pd", "6c", 0, 0, 0.409], ["Zn", "6c", 0, 0, 0.2366], ["Al", "3b", 0, 0, 0.5]], "relaxed_in": "r²SCAN", "starting_structure": "a calculated one from the Alexandria database"}, "ground_state": {"method": "r²SCAN", "program": "dft", "energy_above_hull_meV_per_atom": 91, "magnetic_order": "none"}, "notes_on_the_results": {"notes": ["The free electrons' plasma energy is 5.49 eV (6.1 across c and 4.0 along c). The plasmon is given for light polarised across c, where the crystal conducts best. That polarisation's ε₁ first rises through zero at 4.13 eV, but with an ε₂ of 5.2 that is too damped to count as a plasmon. The lowest zero that is sharp, or has little loss, is the plasmon at 10.76 eV.", "For light polarised across c, the ε₂ of the transitions between bands is already over 1 at 0.3 eV, the lowest energy that is looked at, so no onset is given. A clear window, in which it stays under 1 just above the plasmon, is looked for only where the plasmon lies under 5 eV.", "At 633 nm, by axis, ε is −9.4 + 7.2i across c and −3.5 + 18i along c. Depending on the polarisation, it reflects 71% across c and 56% along c, a contrast of 15 points.", "The absorption of a small sphere of it in water has no strong, clear peak between 0.5 and 5 eV, but rises to 87 μm² per μm³ by 5 eV. The sphere's plasmon needs ε₁ near −3.5 and a small ε₂.", "From 4.94 eV to 6.22 eV, ε₁ is negative for one polarisation and positive for another, and that is the widest of several such stretches. But to count as hyperbolic it has to be larger in size than ε₂ in both, and no such range is 0.05 eV wide. Within that stretch it comes nearest at 5.68 eV, where ε is −0.73 + 3.1i across c and 0.72 + 3.9i along c."]}, "run_times": {"this_property": ["r²SCAN single point with independent-particle optics (8 atoms, 400 k-points, 124 bands, k·p interpolation between the k-points): 70 s on 4 vCPUs (AMD EPYC)."]}}